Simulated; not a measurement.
{"formula": "Rb3In3RuO8", "space_group": "R-3m", "property": "magnetic ground state among collinear orders", "method": {"name": "r²SCAN", "program": "dft", "known_error": "On insulators without a U in our tests, it told rightly whether a magnet has a net moment or is an antiferromagnet in 124 of 135, missed measured ordered moments by 0.4 μB on average, and gave an order to 9 of 22 that really have none. Its competing phases and elements may have used any of our builds. Put on one zero, their energies agreed within 0.13 meV per atom in nine of ten, but about one magnetic run in fifty ended in another state."}, "notes": ["The moments are spins alone, and a site's is that within a sphere whose radius is about 0.4 of its atom's shortest bond. That holds only a third to three quarters of a 4d or 5d ion's spin.", "A label such as O2 counts that element's sites, in the structure's order.", "The nearest spins form triangles, whose three spins can't all be opposed. So a non-collinear order, which this search leaves out, may be lower."], "caution": "Some of these results are doubtful; see the notes after them.", "structure": {"cell": {"a": 6.541, "c": 19.37}, "sites": [["Rb", "9d", 0.5, 0, 0.5], ["In", "9e", 0.5, 0, 0], ["Ru", "3a", 0, 0, 0], ["O", "6c", 0, 0, 0.2764], ["O", "18h", 0.155, 0.845, 0.0542]], "relaxed_in": "r²SCAN", "starting_structure": "a calculated one from the Alexandria database"}, "values": {"magnetic_order": "antiferromagnetic", "kind_of_order_is_decided_in_this_method": false, "net_moment_μB_per_formula_unit": 0.0, "site_moments_μB": {"Ru": [1.26, -1.26], "O2": [0.04, -0.04]}, "list_of_orders": [{"order": "the ground state's order (spins opposed in 2/3 of the Ru–Ru pairs at 6.54 Å and 1/3 at 7.48 Å)", "energy_meV_per_magnetic_atom": -0.4}, {"order": "spins opposed in 2/3 of the Ru–Ru pairs at 6.54 Å and 2/3 at 7.48 Å", "energy_meV_per_magnetic_atom": -0.3}, {"order": "parallel spins", "energy_meV_per_magnetic_atom": 0}, {"order": "spins opposed in none of the Ru–Ru pairs at 6.54 Å and all at 7.48 Å", "energy_meV_per_magnetic_atom": 0.2}]}, "ground_state": {"method": "r²SCAN", "program": "dft", "energy_above_hull_meV_per_atom": 25}, "notes_on_the_results": {"notes": ["By their coarse meshes of k-points, the list's energies can be several meV off.", "The lowest orders that were compared lie within 1 meV per magnetic atom of each other, so in this method the crystal would order only below about 10 K, if at all, unless other pairs of spins couple more strongly.", "The magnetic order is undecided, since the lowest states are too close to rank with confidence. One of them has a net moment of 2.0 μB per formula unit, and the values are for another. Spins are opposed in 2/3 of the Ru–Ru pairs at 6.54 Å and in 1/3 at 7.48 Å. The spins form alternating (101) layers, 5.4 Å apart. With its spins parallel, the net moment is 2.00 μB per formula unit, which counts the spin outside the spheres too.", "This is the lowest state found from five collinear starts. The list's distances and energies, per Ru, are from rougher runs with fewer k-points, on the structure relaxed from parallel spins. With the full k-points, and relaxed only where that promised a gain, this state lies 0.4 meV per Ru below parallel spins. Relaxing this order promised next to no gain, so its structure is the one to which the parallel start relaxed. The gap depends on the order: in r²SCAN and on the same k-points, another state, with a net moment of 2.0 μB per formula unit, has a gap that is 0.07 eV narrower. The list leaves out the state without moments, which lies at +813.", "Without a U, the gap in r²SCAN of a compound with moments on an open d shell can be several times too narrow.", "The ground state leaves out spin–orbit coupling, which is strong on Ru, and can change or remove the moments, and with them the order and any gap."]}}